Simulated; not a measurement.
{"film": "amorphous In–Zn oxide (In:Zn = 1:3)", "defect": "an oxygen vacancy", "method": "Plane-wave PAW DFT in VASP 6.6.1, with the potentials In_d, Ga_d_GW, Zn, O and H, at 450 eV, in a periodic amorphous cell of about 72 metal atoms, made self-consistent at the one k-point (¼, ¼, ¼). Each run begins with a rough one in PBEsol, which in a charged cell gives a BRMIX warning, as it starts from neutral atoms. Every run is a single point at a structure that r²SCAN relaxed in our DFT code, in a cell that a learned potential had quenched. A defect's structure is a minimum from a search about one site. It needn't be the lowest there, nor its charge the stable one. The cell has one defect for about 100 O, and a uniform background cancels any charge. Its O are matched to the perfect film's by the least movement, which also names any vacant site, and a distance from the defect is from the nearest of that site and its H. r²SCAN and LAK are meta-GGAs, and HSE06 is a screened hybrid. A shift is a core electron's binding energy, as XPS sees it, less its element's mean in the perfect cell. An initial-state shift has no hole, and is that of the depth of r²SCAN's 1s level, for the metals too. A shift with the hole comes from the cost in total energy of taking an electron from one atom's O 1s, In 3d, Ga 2p or Zn 2p shell and out of the cell, while the valence electrons relax, without spin, and the atoms and the other core electrons are held. That cost less the 1s level's depth is set against its mean over eight O, or two atoms of that metal, drawn at random from the perfect cell, and the difference is added to the initial-state shift. A defect's cell is aligned with the perfect one on the levels of the half of the atoms that lie furthest from the defect. The atoms described are any hydroxyl's O, the nearest metal to any H on metal and, where electrons are trapped, the nearby metal or pair of metals whose spheres gain most s electrons in r²SCAN. Beside an H, those must also match the metals that hold the electrons in our DFT code. If that leaves no O or no metal, the most changed one is added, which is that within 4 Å whose 1s level the defect moves most, up or down. In, Ga and Zn count as bonded to O within 2.65, 2.35 and 2.5 Å, and to H within 2.45, 2.2 and 2.25, and H to O within 1.3.", "film's_making": "The film is modelled by 7 cubic, periodic and stoichiometric cells of 153 atoms, with no surface and no hydrogen of their own. A learned potential cooled each from a melt, at 30 K/ps from 1,900 to 700 K, at no pressure. Most compositions were cooled more slowly, but those like this one then tend to crystallise. 3 more of this film's cells were dropped for beginning to crystallise. r²SCAN relaxed the cells to zero pressure, though a cube keeps a shear stress of about 1 GPa, and aged them: it put a vacancy (neutral, and +2) or a proton at each O, or a hydride beside each metal atom, relaxed, undid that and relaxed again, and kept any form that was over 0.04 eV lower with no O–O or metal–metal bond. A wider search can still find lower ones. A sputtered or ALD film isn't made so, and its structure may differ.", "known_errors": "An initial-state shift can have the wrong sign beside a defect: in our first 450 or so defects, r²SCAN's hole added 0.4 to 1.0 eV at a hydroxyl, and took 0.3 to 1.0 eV from a metal with trapped electrons, 0.2 ± 0.1 from a hydride's metal and 0.1 ± 0.2 from an O beside a vacancy. Beside a charged defect that was alone, with no free carriers, the shifts would be roughly 0.2 eV higher for each positive charge and lower for each negative one, which can be 100% of them, and that isn't added. The few drawn atoms leave the zero of the shifts with a hole unsure by about 0.04 eV, or 8% of a shift of 0.5 eV. In five defects' cells, a cutoff of 600 eV or four k-points moved r²SCAN's shifts by at most 0.01 eV, or 2% of their mean size. Between gases, such shifts were within about 5% of those of PySCF with all electrons, though each metal had only two or three gases. No larger cell was tried, and no second code has repeated a film.", "lab_check": "Against hydroxyls' measured O 1s shifts in eight crystalline hydroxides and oxyhydroxides, r²SCAN's were 14% (0.16 eV) off on average, mostly too small, which passes our bar of 25%. LAK's and HSE06's were 12% off. In amorphous InGaZnO₄, ZnGa₂O₄ and ZnAl₂O₄, seven separations of O 1s from a metal's line, less the same in that metal's own oxide, were 92% (0.23 eV) off in r²SCAN, which misses that bar, though the sources themselves scatter by 0.1 to 0.3 eV. The shifts of metal–metal bonds in GaSe and InSe had the right sign and were 33% too small, but are too few for a test. No shift at a vacancy or a hydride was checked.", "series": "XPS shifts: oxygen vacancies in amorphous In–Zn oxide (In:Zn = 1:3)", "cell": {"name": "cell 1, site 94", "atoms_with_no_defect": "In18 Zn54 O81", "side_Å": 12.35, "film's_density_g/cm³": 6.03}, "charge": "+2", "metals_about_the_vacant_site_in_the_perfect_film": "In2Zn", "atoms_within_4_Å_of_the_defect_or_described_below,_by_their_numbers_in_this_cell,_xyz_in_Å": "the vacant site: 0.00 0.00 0.00; In 11: -1.07 1.61 1.27; Zn 62: 1.11 0.17 -2.06; O 129: -1.38 -0.39 2.09; In 7: 0.17 -1.85 1.98; O 116: 2.06 -0.96 1.55; Zn 46: -0.90 -2.27 -1.29; O 123: -0.09 -1.12 -2.60; O 135: 0.76 1.56 2.27; Zn 48: 2.35 1.03 1.39; O 127: 0.07 -2.94 0.22; O 94: 1.18 2.05 -1.92; O 113: -2.54 -1.64 -0.48; O 145: -2.89 1.33 0.30; Zn 35: -3.13 0.02 -1.30; O 90: 2.82 -0.77 -1.73; O 151: -0.81 3.31 -0.31; Zn 28: 3.19 -1.65 0.08; Zn 31: -2.91 -1.59 1.48; Zn 71: 2.13 3.14 -0.54; O 143: 3.45 1.70 -0.04", "atoms": [{"line": "O 1s of atom 123", "is": "the most changed O within 4 Å", "neighbours_(and_how_many_O_each_metal_has)": "Zn at 1.84 Å (3 O), Zn at 1.92 Å (4 O), Zn at 2.01 Å (4 O), Zn at 2.12 Å (5 O)", "from_the_defect_Å": 2.83, "in_the_perfect_film": "Zn at 1.92 Å (4 O), Zn at 1.93 Å (4 O), Zn at 1.96 Å (4 O), Zn at 2.02 Å (5 O)", "moved_from_there_Å": 0.13, "initial-state_shift_in_r²SCAN_eV": 0.11, "of_which_the_change_from_the_perfect_film_eV": 0.53, "shift_with_the_hole_eV": {"r²SCAN": 0.26, "LAK": 0.26, "HSE06": 0.24}}, {"line": "Zn 2p of atom 62", "is": "the most changed metal within 4 Å", "neighbours": "O at 1.84, 1.89 and 1.97 Å; nearest metal Zn at 2.80 Å", "from_the_defect_Å": 2.35, "in_the_perfect_film": "O at 1.92, 1.92, 1.97 and 2.05 Å; nearest metal Zn at 2.95 Å", "moved_from_there_Å": 0.46, "initial-state_shift_in_r²SCAN_eV": 0.83, "of_which_the_change_from_the_perfect_film_eV": 1.26, "shift_with_the_hole_eV": {"r²SCAN": 0.65, "LAK": 0.62, "HSE06": 0.7}}], "other_atoms_within_4_Å": {"columns": "the atom (and its neighbours), its distance from the defect in Å, its initial-state shift in r²SCAN, and the change in that from the perfect film, in eV", "rows": ["In 11 (5 O, was 6 O) 2.31 0.42 0.57", "O 129 (In3Zn) 2.53 0.13 0.38", "In 7 (6 O, was 5 O) 2.72 0.13 0.44", "O 116 (In2Zn2) 2.75 0.10 0.20", "Zn 46 (4 O) 2.76 -0.20 0.12", "O 135 (In2Zn2) 2.86 0.35 0.35", "Zn 48 (4 O) 2.92 0.17 0.10", "O 127 (InZn3) 2.95 0.16 -0.14", "O 94 (Zn4) 3.04 0.54 0.35", "O 113 (Zn4) 3.06 0.36 0.25", "O 145 (In2Zn2) 3.20 0.44 0.33", "Zn 35 (4 O) 3.39 0.29 0.10", "O 90 (Zn4) 3.39 0.62 0.20", "O 151 (In2Zn2) 3.42 0.39 0.17", "Zn 28 (4 O) 3.59 -0.13 0.03", "Zn 31 (4 O) 3.63 0.04 0.28", "Zn 71 (4 O) 3.83 0.46 0.00", "O 143 (InZn3) 3.85 0.14 0.12"]}, "initial-state_shifts_in_r²SCAN_of_the_cell's_80_O": {"mean_change_from_the_perfect_film_of_the_11_within_4_Å_eV": 0.25, "greatest_eV": {"here": 0.69, "at_the_same_sites_in_the_perfect_film": 0.66}, "number_over_+0.8_eV": {"here": 0, "at_the_same_sites_in_the_perfect_film": 0}}, "rough_addition_to_the_shifts_beside_the_defect_if_it_were_alone,_with_no_background_or_free_carriers,_as_a_point_charge_in_the_film's_calculated_static_permittivity_eV": 0.41, "mean_seconds_for_one_hole_on_16_vCPUs,_with_the_last_two_starting_from_r²SCAN's_orbitals": {"the start in PBEsol": 157, "r²SCAN": 308, "LAK": 528, "HSE06": 1762}, "run_times": ["r²SCAN ground state, with core levels and field gradients, in VASP, 2 runs (152 to 153 atoms): 464 to 511 s each on 16 vCPUs (AMD EPYC, Intel Xeon).", "single points with a core hole in r²SCAN, then LAK, then HSE06, in VASP, 2 runs (152 atoms): 2,652 to 2,860 s each on 16 vCPUs (AMD EPYC, Intel Xeon).", "LAK ground state, with core levels and field gradients, in VASP (152 atoms): 685 s on 16 vCPUs (AMD EPYC).", "HSE06 ground state, with core levels and field gradients, in VASP (152 atoms): 2,139 s on 16 vCPUs (AMD EPYC)."]}